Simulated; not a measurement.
{"formula": "ZrCo3B", "space_group": "Pm-3m", "property": "magnetic ground state among collinear orders", "method": {"name": "r²SCAN", "program": "dft", "known_error": "On metals of V to Ni other than oxides and halides in our tests, it told rightly whether a magnet has a net moment or is an antiferromagnet in 82 of 96, made strong magnets' net moments 14% too large on average, and gave moments to 13 of 22 that have no magnetic order. Its competing phases and elements may have used any of our builds. Put on one zero, their energies agreed within 0.13 meV per atom in nine of ten, but about one magnetic run in fifty ended in another state."}, "notes": ["The moments are spins alone, and a site's is that within a sphere whose radius is about 0.4 of its atom's shortest bond.", "r²SCAN puts the magnetic metals Cr, Fe and Co too low in energy beside many of their compounds, so one that has been made can seem unstable, most of all where that element is among its competing phases.", "Plain r²SCAN's moments in the antiferromagnetic metals that we tested were about right where the measured ones are large, but 1 to 2 μB too high where those are about 2 μB or less. Plain r²SCAN also gives moments, small or large, to many metals that have no magnetic order."], "caution": "Some of these results are doubtful; see the notes after them.", "values": {"magnetic_order": "antiferromagnetic", "kind_of_order_is_decided_in_this_method": true, "net_moment_μB_per_formula_unit": 0.0, "site_moments_μB": {"Zr": [0.03, -0.03], "Co": [0.78, -0.78]}, "list_of_orders": [{"order": "the ground state's order (spins opposed in half of the Co–Co pairs at 2.75 Å)", "energy_meV_per_magnetic_atom": -41}, {"order": "spins opposed in 2/3 of the Co–Co pairs at 2.75 Å (0.5 to 1.0 μB on Co)", "energy_meV_per_magnetic_atom": -23}, {"order": "spins opposed in 1/3 of the Co–Co pairs at 2.75 Å (0.6 μB on Co)", "energy_meV_per_magnetic_atom": -16.1}, {"order": "no moments", "energy_meV_per_magnetic_atom": -10.4}, {"order": "parallel spins (1.2 μB on Co)", "energy_meV_per_magnetic_atom": 0}]}, "structure": {"cell": {"a": 3.863}, "sites": [["Zr", "1a", 0, 0, 0], ["Co", "3c", 0, 0.5, 0.5], ["B", "1b", 0.5, 0.5, 0.5]], "relaxed_in": "r²SCAN", "starting_structure": "a calculated one from the Alexandria database"}, "ground_state": {"method": "r²SCAN", "program": "dft", "energy_above_hull_meV_per_atom": 140}, "notes_on_the_results": {"notes": ["By their coarse meshes of k-points, the list's energies can be several meV off.", "Spins are opposed in half of the Co–Co pairs at 2.73 Å and in all at 3.86 Å. The spins form alternating (111) layers, 2.2 Å apart.", "This is the lowest state found from six collinear starts. The list's distances and energies, per Co, are from rougher runs with fewer k-points, on the structure relaxed from parallel spins. With the two compared states relaxed and with the full k-points, this state lies 55 meV per Co below parallel spins.", "In its magnetic order, a distortion strains the crystal by up to 2.4%, which is averaged out in the structure that is given."]}}